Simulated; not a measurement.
{"formula": "ScMgAl", "space_group": "P6_3/mmc", "property": "orbital make-up of the electronic states", "method": {"name": "r²SCAN, with Löwdin's projections of the states", "program": "our DFT code", "known_error": "In our tests on 61 crystals, our DFT code and VASP agreed within 0.05 eV on a centre and 1 point on a share nine times in ten, but another choice of orbitals often changes a share by 10 to 60% of itself, and typically moves a centre by 0.1 eV, or by 0.3 for an early metal's d and 0.7 for a metal's p."}, "notes": ["Our DFT code projects the states on free atoms' orbitals, made orthogonal by Löwdin's method, and our own script averages over energy, so counts and shares are approximate.", "A shell's centre is the mean energy of the middle 80% of its filled states, over all its element's atoms, and its marks are the means around their 10% and 90% points. Its count includes its share of the bonds, so a formally empty shell has one too.", "Energies are from the Fermi level, and states are counted down to −17 eV. A shell may have gaps between its marks, so its centre is a mean and needn't be a level. Weight in a distant band can pull a mark far out, and the centre too.", "Densities of states are of both spins, and are converged to about 5%, except beside narrow peaks and in dips. Those at the Fermi level are averaged over about 0.1 eV, so beside a steep edge they take in its tail.", "The rest of the states lies in shells that aren't named, such as most elements' outer s, or in no orbital, as between the atoms. Most metals' empty p shells aren't projected on, so their neighbours' counts and shares take in part of that weight.", "The d shell of Sc is wide enough to take in part of the neighbours' states, so its weight in the filled states and at the Fermi level can be too high."], "values": {"filled_shells": {"Sc 3d": {"electrons_per_atom": 1.9, "centre_eV": -1.19, "lower_mark_eV": -3.9, "upper_mark_eV": -0.1}, "Al 3p": {"electrons_per_atom": 3.1, "centre_eV": -1.89, "lower_mark_eV": -4.2, "upper_mark_eV": -0.4}}, "states_at_the_fermi_level_per_eV_per_atom": 0.7, "mean_states_per_eV_per_atom_in_ranges_from_the_fermi_level": {"−1.5 to 0 eV": 0.69, "−0.3 to 0 eV": 0.84, "0 to 0.3 eV": 0.47, "0 to 1.5 eV": 0.54}, "shares_at_the_fermi_level_percent": {"Sc 3d": 63, "Al 3p": 26, "the rest": 11}, "states_at_the_fermi_level_per_eV_per_atom_of_its_element": {"Sc 3d": 1.33, "Al 3p": 0.54}}, "structure": {"cell": {"a": 4.712, "c": 6.405}, "sites": [["Sc", "2a", 0, 0, 0], ["Mg", "2c", "1/3", "2/3", 0.25], ["Al", "2d", "1/3", "2/3", 0.75]], "relaxed_in": "r²SCAN", "starting_structure": "a calculated one from the Alexandria database"}, "ground_state": {"method": "r²SCAN", "program": "our DFT code", "energy_above_hull_meV_per_atom": 57, "magnetic_order": "none"}, "notes_on_the_results": {"notes": ["Within 1.5 eV of the Fermi level the density of states, per eV and atom and averaged over about 0.1 eV, is highest (1.44) at the upper end of that range. Within 1.5 eV of the Fermi level it is lowest (0.38) at +0.30 eV."]}, "run_times": {"this_property": ["Our DFT code, r²SCAN single point with density of states (6 atoms, 486 k-points, 2,560-point k-mesh for the density of states): 16 s on 4 vCPUs (Intel Xeon)."]}}